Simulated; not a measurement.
{"formula": "Ru2Si3", "space_group": "Pbcn", "property": "surface energy and band edges", "of": {"face": "(1 1 0)", "terminations": ["Si, with Si at 0.77 Å and Si at 0.88 Å beneath it as cut", "Si, with Si at 0.11 Å and 2 Ru at 1.14 Å beneath it as cut"]}, "method": {"name": "r²SCAN on a slab, with HSE06 for the band edges that are marked so", "program": "dft", "known_error": "In our tests on ten faces, ionisation energies were on average 0.4 eV off in HSE06 and 0.8 in r²SCAN, and up to 1.1 and 1.7 too low (MgO), and seven faces' affinities 0.3 and 0.4 eV off on average, and up to 0.9 and 1.2; the surface energy is untested."}, "notes": ["The band edges given are the crystal's own.", "Broken Si–Si bonds may be left dangling, and a face that rebonds can have a far lower energy and other band edges.", "The surface stress is rough: in our test on one face of a metal, it went from 0.8 to 1.9 N/m with the mesh and the thickness.", "The cut parts a slightly buckled plane of atoms, and a face that ends in the whole plane can have very different values.", "The cut breaks 21.6 Ru–Si (2.35 to 3.06 Å), 5.1 Ru–Ru (2.99 to 3.03 Å) and 2.5 Si–Si (2.62 Å) bonds per nm², for the two new faces together.", "The slab's two sides differ, so its energy and stress are their means, and any pair of numbers is in the order of the terminations.", "The slab is bare and stoichiometric. A learned potential (PET-OMat) chose its cut and starting positions, from which r²SCAN relaxed it, with its middle held. A reconstruction may have been missed.", "The remaining notes are on the crystal's structure and ground state.", "In an intermetallic compound, boride, carbide or silicide of a transition metal, the gap in r²SCAN can be too wide as well as too narrow."], "caution": "Some of these results are doubtful; see the notes after them.", "values": {"mean_surface_energy_J_per_m2": 1.93, "ionisation_energy_eV": [4.96, 4.87], "electron_affinity_eV": [4.3, 4.21], "ionisation_energy_hse06_eV": [5.03, 4.94], "electron_affinity_hse06_eV": [3.94, 3.85], "work_function_eV": [4.78, 4.69], "mean_tensile_surface_stress_averaged_over_directions_N_per_m": 0.0, "outer_atoms_move_out_from_slab_middle_A": [{"Si": -0.24}, {"Si": -0.63}]}, "structure": {"cell": {"a": 11.084, "b": 8.946, "c": 5.536}, "sites": [["Ru", "4c", 0, 0.0399, 0.25], ["Ru", "4c", 0, 0.5761, 0.25], ["Ru", "8d", 0.2456, 0.1877, 0.2372], ["Si", "8d", 0.0739, 0.2062, 0.9428], ["Si", "8d", 0.1328, 0.3972, 0.3964], ["Si", "8d", 0.1792, 0.0631, 0.5869]], "relaxed_in": "r²SCAN", "starting_structure": "a calculated one from the Materials Project", "slab": {"atoms": 120, "thickness_A": 20.9, "surface_cell": {"a": 5.54, "b": 14.24, "gamma": 90.0}}}, "ground_state": {"method": "r²SCAN", "program": "dft", "energy_above_hull_meV_per_atom": 0, "magnetic_order": "none"}, "notes_on_the_results": {"notes": ["Relaxing forms new Si–Si bonds of 2.44 Å in place of severed ones.", "It moves Si atoms by up to 1.4 Å, so the values are of a face that has rearranged, and may no longer end as it was cut.", "The slab has no gap, because its faces have states of their own or charge passes between them. Moments or a larger reconstruction could open a gap and lower the energy.", "The band edges in HSE06 rest on its gap for the crystal, of 1.09 eV. In our tests on eight semiconductors of Ru or Ir, HSE06's gaps were 0.3 eV wider than measured on average, and r²SCAN's were the nearer in six.", "HSE06 was run on a mesh that is coarse for a slab with no gap, so its band edges are less sure.", "The remaining notes are on the crystal's structure and ground state.", "Learned potentials relaxed some other structures of this formula and put them higher, and DFT didn't calculate them, so one may still be lower."]}, "run_times": {"this_property": ["The learned potential PET-OMat, first guess at the structure, which DFT may not use (40 atoms): 17 s on 4 vCPUs (AMD EPYC).", "The learned potential PET-OMat, screening and relaxations of candidate slabs, 3 runs (at most 128 atoms): from 74 s (1 face) to 8.9 min (12 faces) on 16 vCPUs, summing to 12 min.", "r²SCAN single point, 25 runs: from 17 s (40 atoms, 12 k-points, cell with vacuum) to 12 min (160 atoms, 35 k-points, cell with vacuum) on 16 vCPUs, summing to 72 min.", "r²SCAN relaxation in a fixed cell, 12 runs (cell with vacuum): from 38 s (40 atoms, 12 k-points, 8 steps) to 18 min (160 atoms, 20 k-points, 9 steps) on 16 vCPUs (AMD EPYC), summing to 44 min.", "HSE06 single point with band energies (40 atoms, 45 k-points, bands at 1 k-point): 69 s on 32 vCPUs (AMD EPYC).", "r²SCAN single point with band energies, 2 runs: 23 s (40 atoms, 45 k-points, bands at 1 k-point) and 4.0 min (120 atoms, 50 k-points, bands at 22 k-points, cell with vacuum) on 16 vCPUs.", "r²SCAN single point with band energies (40 atoms, 32 k-points, bands at 1 k-point): 36 s on 4 vCPUs (AMD EPYC).", "HSE06 single point, 3 runs (80 atoms, cell with vacuum): from 34 min to 53 min (both of those: 8 k-points) on 32 vCPUs (AMD EPYC), summing to 2.2 h.", "HSE06 single point (40 atoms, 12 k-points, cell with vacuum): 14 min on 16 vCPUs (AMD EPYC).", "Together these used 109 vCPU-hours.", "These runs were for 4 cuts of its faces together."]}}